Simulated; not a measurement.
{"formula": "SrO2", "space_group": "C2/c", "property": "point defect", "of": {"defect": "interstitial H"}, "method": {"name": "HSE06 supercell at one k-point, with the atoms held where r²SCAN left them after a search in PBEsol, and corrected for its size", "program": "VASP 6.6.1, with our DFT code for the band gap and the permittivities, and pydefect 0.10.1 for the correction", "known_error": "This sort of defect wasn't checked systematically, but donors' levels deeper than 0.1 eV were 0.3 eV from measured ones on average, and anion vacancies' 0.5 eV; it binds localised holes less deeply than our study in r²SCAN, by up to 2 eV in the widest gaps."}, "notes": ["Charges from +1 to −1 were calculated, in a supercell of 54 atoms whose images lie 9.8 Å apart. There, at one mean-value k-point, away from Γ, VASP relaxed eleven defect structures with PBEsol, and then, with r²SCAN, the best at each charge that the defect held. A relaxation stops, often at its first step in the second functional, once it is predicted to gain under 4 meV more in the first or 8 meV in the second, and that gain is counted. One that runs out of steps may have up to 50 meV left. The size correction (after Kumagai and Oba) uses a static permittivity of 8.0 to 10.1 by axis.", "Only the nearest neighbours are listed, so longer bonds may be left out.", "The remaining notes are on the crystal's structure and ground state.", "The gap in r²SCAN is typically 20 to 30% too narrow, by our tests."], "caution": "Some of these results are doubtful; see the notes after them.", "values": {"host_band_gap_eV": 5.18, "stable_charges": [1, 0, -1], "transition_levels": [{"charges": "+1/0", "above_valence_band_eV": 1.01, "below_conduction_band_eV": 4.17}, {"charges": "0/-1", "above_valence_band_eV": 1.32, "below_conduction_band_eV": 3.86}]}, "structure": {"cell": {"a": 7.45, "b": 3.738, "c": 7.242, "beta": 119.56}, "sites": [["Sr", "4e", 0, 0.1773, 0.25], ["O", "8f", 0.171, 0.3242, 0.0245]], "relaxed_in": "r²SCAN", "starting_structure": "a calculated one from the Open Quantum Materials Database"}, "ground_state": {"method": "r²SCAN", "program": "our DFT code", "energy_above_hull_meV_per_atom": 0, "magnetic_order": "none"}, "notes_on_the_results": {"notes": ["VASP then ran HSE06 on three of the defect's structures and on the perfect cell, with the atoms held. Those are the states that were stable in r²SCAN or might become so, and the hybrid hasn't tested any other charge. The valence-band top is the perfect cell's highest level, moved by r²SCAN's step from its k-point to the true top, and the gap of 5.2 eV is HSE06's by our DFT code.", "As the Fermi level rises through the gap, the defect's charge goes from +1 to 0, then −1. (+1/0) lies 1.01 eV above the valence-band top and 4.17 eV below the conduction-band bottom. (0/−1) lies 1.32 eV above the valence-band top and 3.86 eV below the conduction-band bottom.", "Counting from the valence-band top, the study from r²SCAN's energies, in the same gap, has (+1/0) unsettled at 0.51 eV; (0/−1) at 1.70 eV. That study's energy at a charge of 0 isn't plain r²SCAN's, whose self-interaction tends to spread a carrier. The trapped hole's energy is taken from its orbital, as calculated in the same structure without that carrier.", "At a charge of +1, it has 1 O at 1.06 Å. At a charge of 0, with one unpaired electron and 83% of the atoms' spin on one O, it has 1 O at 0.99 Å, and 3 O atoms have moved 0.7 to 0.8 Å off their sites. At a charge of −1, it has 1 O at 0.99 Å, and 3 O atoms have moved 0.8 to 0.9 Å off their sites.", "With self-interaction taken out, the study in r²SCAN traps a hole 1.70 eV from the valence-band top, at a charge of 0. Methods can differ by half an eV or more on such a carrier, even on one structure.", "In the study in r²SCAN, the last hole at a charge of +1 is bound hardly more deeply, if at all, than one that traps itself in the perfect crystal, which gains 1.18 eV with its self-interaction avoided. So it may belong or pass to the host, and that charge may not be stable. HSE06 often makes so wide a gap too narrow, by a few tenths of an eV or, in the widest, by over 2 eV, so levels may lie further from one edge or both than is given, and one just inside the true gap may be missed."]}, "run_times": {"this_property": ["Our DFT code, r²SCAN single point (6 atoms, 108 k-points): 5 s on 4 vCPUs (AMD EPYC).", "Our DFT code, HSE06 single point with band energies (6 atoms, 60 k-points, bands at 3 k-points): 16 s on 16 vCPUs (AMD EPYC).", "Our DFT code, r²SCAN single point with band energies (6 atoms, 240 k-points, bands at 4 k-points): 7 s on 4 vCPUs (AMD EPYC).", "Our DFT code, r²SCAN DFPT Γ-point phonons, permittivity and Born charges with their ground state (6 atoms, 108 k-points, further k-points of its own for the field's response): 12 s on 16 vCPUs (AMD EPYC).", "pydefect, finite-size charge corrections, 26 runs: 2 to 3 s each on 4 vCPUs (AMD EPYC), summing to 66 s.", "Its runs, timed or not, include those on the perfect crystal, and the semilocal search for the defect's structures."]}}